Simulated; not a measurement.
{"formula": "MnPd2Cu", "space_group": "I4/mmm", "property": "Bader charges", "method": {"name": "r²SCAN, with Bader's analysis of the density", "program": "our DFT code", "known_error": "In our tests on over 100 crystals, our DFT code's and VASP's mean charges of an element differed by 0.01 e in the median, and by about 0.3 e at most, in perchlorates, where our DFT code's match a calculation with all the electrons."}, "notes": ["A Bader charge is not an oxidation state: in a salt it's usually smaller, and in an alloy it also counts how the atoms share the space.", "Our own script averages the atoms' charges, and gives any maximum of the density on a bond between two like atoms of a non-metal or metalloid to those atoms.", "Electrons between the atoms, as in an electride, count as an atom's unless the density has a maximum there.", "The remaining notes are on the crystal's structure and ground state.", "r²SCAN can give a metal moments that are too large, or that the real one lacks, and can choose the wrong order."], "structure": {"cell": {"a": 4.023, "c": 6.946}, "sites": [["Mn", "2a", 0, 0, 0], ["Pd", "4d", 0, 0.5, 0.25], ["Cu", "2b", 0, 0, 0.5]], "relaxed_in": "r²SCAN", "starting_structure": "a calculated one from the Alexandria database"}, "values": {"mean_charges_e": {"Mn": 0.92, "Pd": -0.52, "Cu": 0.12}, "mean_basin_volumes_Å3": {"Mn": 10.7, "Pd": 16.8, "Cu": 11.8}}, "ground_state": {"method": "r²SCAN", "program": "our DFT code", "energy_above_hull_meV_per_atom": 11, "magnetic_order": "antiferromagnetic"}, "notes_on_the_results": {"notes": ["The remaining notes are on the crystal's structure and ground state.", "The crystal lies 11 meV per atom above another structure of this formula, one from OQMD in space group P4/mmm."]}, "run_times": {"this_property": ["Our DFT code, r²SCAN single point with Bader charges (8 atoms, 720 k-points, spin-polarised): 37 s on 4 vCPUs (Intel Xeon)."]}}